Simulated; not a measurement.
{"step": "SiH2I2* → SiHI2* + H*", "covered_by": "CH2CHCH2*, 6 in the cell, or 5.2 a nm²", "face": "NiSi₂(111)", "about": "Part of a network of reactions for the thermal atomic layer deposition of NiSi2 on itself. The slab was cut from the crystal at rev-vdW-DF2's lattice (a = 5.437 Å), and is 10.9 Å thick, with its lowest 50% of atoms held and Si outermost. In rev-vdW-DF2 it had the lowest surface energy of 18 endings of 9 low-index faces that aren't polar, each in its smallest cell, at chemical potentials midway between those of the film's equilibria with its two neighbouring solids. In rev-vdW-DF2's tests of this slab with Cl, CO and an adatom, a finer k-mesh than the energies' moved an energy of adsorption by up to 0.02 eV (2.5%), a wider cell (where the site was the same) by 0.009 eV (1.1%), and more held layers by 0.01 eV (1.2%), where the percentages are of those energies' mean size.", "method": "Plane-wave PAW DFT in our DFT code. rev-vdW-DF2 made the structures and vibrations, from starts that learned potentials proposed, and r²SCAN+rVV10, optB88-vdW and RPBE are single points on those structures. optB88-vdW is close kin to rev-vdW-DF2, so their agreement shows little. RPBE has no dispersion, so it binds large fragments too weakly, to the slab and to each other. A star marks what is adsorbed. Energies are electronic, with no zero-point energy unless they say so. PET-MAD ran with D3 dispersion. The slab is Ni36Si72, with its lowest 54 atoms held, in a cell of 1.15 nm² by 30 Å, with a dipole correction. Its k-mesh is 2×2 shifted for structures and 3×3 shifted for energies, which are extrapolated from a Gaussian smearing of 0.2 eV. Each energy had a search for lower electronic states. rev-vdW-DF2's also tested for a magnet, and the other methods have spin only where it found one. In a bond or a structure the slab's atoms are marked (s) and the layer's (l), and z is from the slab's highest atom under the layer alone. Atoms count as bonded within 1.22 times the sum of their covalent radii plus 0.1 Å, and hollows of different stacking aren't told apart. Wavenumbers are with the slab held still, so by the reduced mass the stretch of a bond to one of its atoms is too low, by up to about half where that atom is much the lighter. The layer is held still too, so the stretch of a heavy atom's bond to one of its light atoms can be several times too low. The layer's copies are spectators, and whatever the equation names is added to them. Every structure has that same count, which stay whole on the slab but are arranged anew, and its energy is taken against the layer alone, as its own search arranged it, which needn't be the lowest way. What is added can squeeze the spectators into the rest of a small cell, which can cost more than on a wide face at this coverage. Only a metal atom that is added, bare or in a complex, may bond to spectators, and not if one of its ligands is their like. Any other bond to one counts as another species, and so as another step. Whether such a layer would form, or last at a process's temperature, isn't tested here. Each reactant and product is at its lowest found, in a cell of its own with the whole layer. But SiH2I2* was sought by landing the free molecule, so a lower form may lie behind a barrier. A path may pass through such a form, and the values still count from the given one.", "the_layer_alone_in_rev-vdW-DF2": {"copies_by_their_bonds": {"C to 1 Si": 4, "C to 1 Si (×3)": 2}, "it_rebuilds_the_face": "It moves atoms of the slab by up to about 0.9 Å."}, "search": "The learned potential PET-MAD began 18 scans and 40 guesses with the bonds half made, tried tops in 112 further arrangements of the spectators, and refined the lowest. DFT tried 3 of its lowest paths, and a lower one may exist. Moves between sites, of the spectators too, are taken to be faster than the step.", "known_errors": ["Against 15 barriers of small molecules on Ru, Rh, Ir and NiAl, derived from measurements (three are those of functionals that match molecular beams, one of them RPBE), the mean absolute error was 0.41 eV (46% of the mean size) in rev-vdW-DF2, 0.50 (55%) in r²SCAN+rVV10, 0.35 (39%) in optB88-vdW and 0.16 (18%) in RPBE. On average rev-vdW-DF2 put the 7 from the gas 0.56 eV (77%) too low, the 5 splittings on the surface 0.29 eV (31%) too low and the 3 recombinations 0.28 eV (22%) too high. In rev-vdW-DF2, 29 differences between them of over 0.2 eV (0.87 on average) were 58% off, and 86% had the right sign. So rev-vdW-DF2 missed our pass mark (0.2 eV and 25%, with differences under 50% off and 85% right in sign). RPBE met it. Trends between faces are barely tested. No measured case had a halogen, a precursor or a large ligand, or was on Mo or a silicide.", "That check is of clean faces. Among spectators only two values were checked, water's binding among O on Ru and CO's barrier to burning among O on Rh (with 0.44 of a layer, against the measured 0.5), and the mean absolute error was 0.18 eV (20% of the mean size) in rev-vdW-DF2, 0.33 (37%) in r²SCAN+rVV10, 0.18 (21%) in optB88-vdW and 0.27 (30%) in RPBE. These are too few for a pass.", "A lower arrangement may exist. A fragment that is no step's reactant has seldom had such a start.", "Of 161 random states and tops on covered faces, a search twice as long from another seed found one lower by over 0.1 eV for 29 (18%), by 1.12 eV at most, and only a higher one for 25. It found one for 1 of the 2 that had none.", "In 14 random cases with no spin in the narrower cells, VASP's r²SCAN+rVV10 gave the saddles' heights over their two ends within 0.008 eV of this program's on average (1.0% of their mean size), and 0.04 eV at worst."], "outcome": "The top is a saddle that was converged on DFT's forces, with a negative curvature along its mode. DFT relaxations from its two sides gave the structures before and after it. Those could stop at 0.05 eV/Å, so either may be a shelf and no true minimum.", "top_above_the_reactants_eV": {"covered": {"optB88-vdW": 1.33, "RPBE": 1.61}, "clean": {"r²SCAN+rVV10": 0.77, "optB88-vdW": 0.71, "RPBE": 0.76}}, "top_above_the_free_molecule_eV": {"covered": {"r²SCAN+rVV10": 0.66, "optB88-vdW": 0.62, "RPBE": 1.85, "signs": "agree"}, "clean": {"r²SCAN+rVV10": 0.23, "optB88-vdW": 0.06, "RPBE": 1.01}}, "top_above_the_products_eV": {"covered": {"r²SCAN+rVV10": 1.32, "optB88-vdW": 1.13, "RPBE": 0.66}, "clean": {"r²SCAN+rVV10": 1.84, "optB88-vdW": 1.58, "RPBE": 1.54}}, "reaction_energy_eV": {"covered": {"rev-vdW-DF2": 0.14, "r²SCAN+rVV10": -0.11, "optB88-vdW": 0.2, "RPBE": 0.95, "range": "1.06 eV, 303% of their mean size (0.31 eV without RPBE)", "signs": "differ"}, "clean": {"rev-vdW-DF2": -0.88, "optB88-vdW": -0.87, "RPBE": -0.78}}, "rates": {"about": "By transition-state theory, at kT/h over the highest in free energy of the top and the two sides, with no tunnelling, diffusion or count of equivalent paths. Where two fragments meet, a constant is per site, and is to be multiplied by both coverages. The adsorbate's atoms vibrate harmonically on a rigid slab, with imaginary modes and those under 50 cm⁻¹ raised to that, which understates the entropy of what is loosely bound. They leave out the layer's own vibrations and the entropy of its arrangements.", "°C": [200, 300, 400], "forward": {"rev-vdW-DF2_zero_point_change_to_the_top_eV": -0.13, "rev-vdW-DF2_prefactor_over_the_top_at_300_°C_per_s": "4.7e+12", "log10_rate_constant_per_s": {"rev-vdW-DF2": [1.1, 3.2, 4.6], "r²SCAN+rVV10": [1.1, 3.2, 4.6], "optB88-vdW": [-0.2, 2.1, 3.7], "RPBE": [-3.1, -0.3, 1.7], "range": [4.2, 3.5, 2.9], "range_without_RPBE": [1.3, 1.1, 0.9]}}, "backward": {"rev-vdW-DF2_zero_point_change_to_the_top_eV": -0.12, "rev-vdW-DF2_prefactor_over_the_top_at_300_°C_per_s": "2.2e+13", "log10_rate_constant_per_s": {"rev-vdW-DF2": [3.1, 5.0, 6.3], "r²SCAN+rVV10": [0.5, 2.8, 4.4], "optB88-vdW": [2.5, 4.4, 5.8], "RPBE": [7.5, 8.6, 9.4], "range": [7.0, 5.8, 5.0], "range_without_RPBE": [2.6, 2.2, 1.9]}}, "from_the_gas": {"about": "Of an ideal gas that is trapped at every collision, and then either leaves or takes this step, on 15 sites a nm². It assumes a free way to where the path begins, which may be a ready hole in the layer, so the real chance may be orders of magnitude lower.", "collisions_per_site_and_s_at_10_Pa": [4800.0, 4400.0, 4000.0], "log10_chance_per_collision_if_the_way_in_is_free": {"rev-vdW-DF2": [-10.8, -9.5, -8.5], "r²SCAN+rVV10": [-10.6, -9.3, -8.4], "optB88-vdW": [-10.1, -8.9, -8.0], "RPBE": [-23.3, -19.8, -17.3], "range": [13.2, 10.9, 9.3], "range_without_RPBE": [0.7, 0.6, 0.5]}}}, "in_rev-vdW-DF2": {"apart": {"SiH2I2*": "it lies clear of the slab", "H*": "H to 1 Si", "SiHI2*": "Si to 1 Si"}, "along_the_path": {"before": {"eV_against_the_top_on_the_structures_mesh": -0.94, "parting_Si2–H4_Å": 1.49, "bonded": "it lies clear of the slab"}, "top": {"eV_against_the_top_on_the_structures_mesh": 0.0, "parting_Si2–H4_Å": 2.07, "bonded": "H to 1 Si"}, "after": {"eV_against_the_top_on_the_structures_mesh": -0.13, "parting_Si2–H4_Å": 3.31, "bonded": "H to 1 Si"}}, "at_the_top": {"bonds_to_the_slab_Å": {"H4–Si(s)": [1.73]}, "own_bonds_Å": {"I1–Si2": 2.53, "Si2–H3": 1.5, "Si2–I5": 2.54}, "bader_charge_e": -0.5, "bader_charges_e": {"I1": -0.43, "Si2": 1.33, "H3": -0.61, "H4": -0.35, "I5": -0.44}, "work_function_eV": {"the_layer_alone": 3.99, "with_it": 4.86}, "wavenumbers_cm-1": "440i 25 36 43 53 66 98 129 297 317 584 671 759 920 2083", "to_the_nearest_spectators_Å": ["Si2–H(l) 2.46", "Si2–H(l) 2.79", "I1–H(l) 3.03"], "structure_Å": "I1 0.00 0.00 4.56; Si2 -1.68 -1.30 3.18; H3 -3.00 -0.71 3.57; H4 -1.71 -1.04 1.13; I5 -1.83 -3.50 4.46; Si(s) -1.92 -1.11 -0.58; H(l) -2.17 -2.75 1.26; H(l) 0.56 -1.13 1.51; H(l) -2.56 1.60 4.31"}}, "notes": ["In RPBE the reactant lies above the free molecule at this structure, so barriers and rates from that state mean little there."], "doubts": ["Some of these results are doubtful; see the notes after them."], "notes_on_the_results": {"doubts": ["SiH2I2*, with the layer, moves an atom of the slab by about 0.92 Å, so it doesn't simply lie on the face as that was cut.", "H*, with the layer, moves an atom of the slab by about 1.35 Å, so it doesn't simply lie on the face as that was cut.", "The top, with the layer, moves an atom of the slab by about 1.27 Å, so it doesn't simply lie on the face as that was cut.", "Past the top one product has yet to bond to the surface. DFT didn't follow the rest of the way, so the barrier may be too low."]}, "run_times": ["a search for a fragment's layers with the learned potential PET-MAD (196 atoms): 9,263 s on 16 vCPUs (AMD EPYC).", "anneals by molecular dynamics, and relaxations with a learned potential, and not DFT (156 atoms): 119 s on one shared H100.", "relaxations with a learned potential, and not DFT (156 atoms): 1 s on one shared H100.", "rev-vdW-DF2 relaxation of a slab in our DFT code, 5 runs (156 atoms): 159 to 408 s each on 16 vCPUs (AMD EPYC, Intel Xeon).", "rev-vdW-DF2 single point on a slab in our DFT code, with a search for lower electronic states, 3 runs (156 to 161 atoms): 41 to 478 s each on 16 vCPUs (AMD EPYC).", "a search for a fragment's poses with the learned potential PET-MAD (113 atoms): 579 s on 16 vCPUs (AMD EPYC).", "a search for a step's saddles with the learned potential PET-MAD, 2 runs (113 to 161 atoms): 2,642 to 6,076 s each on 16 vCPUs (Intel Xeon).", "a search for a fragment's poses among spectators with the learned potential PET-MAD (161 atoms): 1,769 s on 16 vCPUs (AMD EPYC).", "rev-vdW-DF2 search for a saddle and its ends in our DFT code, with the learned potential PET-MAD choosing the steps (161 atoms): 1,681 s on 16 vCPUs (Intel Xeon).", "r²SCAN+rVV10 single point on a slab in our DFT code, with a search for lower electronic states, 2 runs (156 to 161 atoms): 301 to 671 s each on 16 vCPUs (AMD EPYC, Intel Xeon).", "optB88-vdW single point on a slab in our DFT code, with a search for lower electronic states, 2 runs (156 to 161 atoms): 80 to 101 s each on 16 vCPUs (AMD EPYC).", "RPBE single point on a slab in our DFT code, with a search for lower electronic states, 2 runs (156 to 161 atoms): 69 to 98 s each on 16 vCPUs (AMD EPYC).", "rev-vdW-DF2 force constants of an adsorbate by finite differences in our DFT code (161 atoms): 637 s on 16 vCPUs (AMD EPYC)."]}